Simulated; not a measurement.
{"material": "Si₀.₇₈₁₂₅Ge₀.₂₁₈₇₅/Ge on Ge(001)", "family": "junctions of silicon, germanium and tin", "design": {"substrate": "Ge", "face": "001", "first": "Si0.78125Ge0.21875", "second": "Ge"}, "junction": "Si₀.₇₈₁₂₅Ge₀.₂₁₈₇₅/Ge on Ge(001)", "substrate": "Ge", "face": "001", "method": "VASP. Each layer is strained to the substrate's lattice and relaxed in r²SCAN+rVV10. Its band edges are HSE06's, plus the shift that spin–orbit coupling gives the valence edge in r²SCAN. A superlattice of the two, relaxed in r²SCAN, lines them up. An alloy's conduction edge is the centre of its lowest unfolded valley. Its valence edge comes from the centre of its cell's three top levels, split again by the standard three-band formula, with its parents' calculated splitting under this strain and the cell's own strength of spin–orbit coupling.", "check_against_measurements": {"summary": "Against 19 measured junctions on (001), the barrier for holes missed by 0.10 eV on average, which passed narrowly. Most were measured by only one laboratory each, 17 have pure silicon as one side, and only three differ in tin, by up to 10%. The four barriers for electrons all join silicon to alloys with at most 35% germanium, so those in germanium-rich or tin alloys are unchecked, as are junctions of germanium with its tin alloys, the (110) face and the gaps.", "properties": {"barrier for holes": {"bar": "met", "least_change_taken_as_resolved": "0.2 eV"}, "barrier for electrons": {"bar": "missed, with only four measured junctions against the six needed, though those were 0.05 eV off on average", "least_change_taken_as_resolved": "0.2 eV"}}}, "limits": "The atoms are at rest and the interfaces abrupt. Each layer is taken as coherent and uniform, whether or not it could be grown so. This method's gaps are mostly too small, by up to about 0.3 eV in cubic III–V compounds, 0.5 in cubic II–VI ones and 0.9 in ZnO, so it can close a narrow gap that is really open. Against the centre of the top levels in cells of 256 atoms, in r²SCAN without spin–orbit coupling, an alloy's valence edge was mostly within 0.04 eV, but up to 0.12 too low in alloys of very unlike anions, whose highest, partly localised level lay up to 0.18 above it. The small cell also mixes the valleys, so the conduction edge can lie 0.3 eV above the cell's lowest level, and is then uncertain by about 0.1.", "definition": "A barrier is the step in energy that a carrier meets in passing from the first layer into the second, as the mean of the superlattice's two interfaces. For electrons it is the second layer's conduction edge less the first's, and for holes the first layer's valence edge less the second's.", "barriers_eV": {"HSE06": {"electrons": 0.592, "holes": -0.324}, "HSE06 with spin–orbit coupling": {"electrons": 0.592, "holes": -0.415}}, "alignment_as_calculated": "of type II, with electrons in the first layer and holes in the second, whose edges lie 0.12 eV apart (within the method's error of touching)", "first_layer": {"material": "Si0.78125Ge0.21875", "cell": "one special quasirandom structure of 32 atoms", "unstrained_a_by_Vegards_law_A": 5.48, "mean_strain_in_plane_percent": 3.1, "strain_along_growth_axis_percent": -2.53, "mean_tensile_stress_in_plane_GPa": 5.1, "mean_bond_lengths_A": {"Ge–Ge": 2.465, "Si–Ge": 2.422, "Si–Si": 2.388}, "band_gap_eV": {"HSE06": 0.544, "HSE06 with spin–orbit coupling": 0.539}, "HSE06_valleys_above_conduction_edge_eV": {"Δ": [0.51, 0.51, 0.0], "X": [0.6, 0.6, 0.17], "L": [0.84, 0.84, 0.84, 0.85], "Γ": [2.17]}, "splitting_of_top_two_valence_bands_from_its_parents_under_this_strain_eV": 0.366, "small_cells_own_highest_level_above_the_valence_edge_eV": -0.005, "structure_before_relaxing": {"cell_A": [[7.99, 0.0, 0.0], [0.0, 7.99, 0.0], [0.0, 0.0, 10.65]], "symbols": ["Si", "Si", "Si", "Si", "Si", "Si", "Si", "Si", "Si", "Si", "Ge", "Si", "Si", "Si", "Ge", "Si", "Si", "Si", "Si", "Si", "Si", "Si", "Si", "Ge", "Ge", "Si", "Si", "Si", "Ge", "Ge", "Ge", "Si"], "positions_A": [[0.0, 0.0, 0.666], [1.998, 0.0, 1.997], [1.998, 1.998, 3.328], [0.0, 1.998, 4.659], [0.0, 0.0, 5.99], [1.998, 0.0, 7.322], [1.998, 1.998, 8.653], [0.0, 1.998, 9.984], [0.0, 3.995, 0.666], [1.998, 3.995, 1.997], [1.998, 5.993, 3.328], [0.0, 5.993, 4.659], [0.0, 3.995, 5.99], [1.998, 3.995, 7.322], [1.998, 5.993, 8.653], [0.0, 5.993, 9.984], [3.995, 0.0, 0.666], [5.993, 0.0, 1.997], [5.993, 1.998, 3.328], [3.995, 1.998, 4.659], [3.995, 0.0, 5.99], [5.993, 0.0, 7.322], [5.993, 1.998, 8.653], [3.995, 1.998, 9.984], [3.995, 3.995, 0.666], [5.993, 3.995, 1.997], [5.993, 5.993, 3.328], [3.995, 5.993, 4.659], [3.995, 3.995, 5.99], [5.993, 3.995, 7.322], [5.993, 5.993, 8.653], [3.995, 5.993, 9.984]]}, "structure_after_relaxing": {"cell_A": [[7.99, 0.0, 0.0], [0.0, 7.99, 0.0], [0.0, 0.0, 10.683]], "symbols": ["Si", "Si", "Si", "Si", "Si", "Si", "Si", "Si", "Si", "Si", "Ge", "Si", "Si", "Si", "Ge", "Si", "Si", "Si", "Si", "Si", "Si", "Si", "Si", "Ge", "Ge", "Si", "Si", "Si", "Ge", "Ge", "Ge", "Si"], "positions_A": [[0.001, 0.008, 0.679], [1.99, 0.024, 1.988], [1.992, 1.987, 3.33], [0.004, 1.99, 4.661], [-0.003, 0.008, 5.997], [1.989, 0.023, 7.312], [1.964, 1.99, 8.657], [-0.0, 1.988, 10.02], [-0.003, 3.985, 0.676], [1.97, 3.971, 2.013], [1.987, 6.004, 3.34], [-0.021, 6.0, 4.695], [0.021, 3.989, 5.979], [1.968, 3.974, 7.338], [1.989, 6.001, 8.68], [0.004, 6.0, 10.067], [3.994, -0.015, 0.697], [6.0, -0.001, 2.01], [6.0, 1.991, 3.337], [3.993, 1.97, 4.636], [3.998, 0.012, 6.001], [6.002, 0.027, 7.319], [6.025, 1.965, 8.679], [3.995, 1.968, 9.992], [3.999, 4.011, 0.694], [6.021, 3.995, 2.035], [6.003, 5.999, 3.347], [4.016, 6.02, 4.67], [3.972, 3.984, 5.983], [6.022, 3.969, 7.346], [6.0, 6.027, 8.703], [3.99, 6.021, 10.041]]}}, "second_layer": {"material": "Ge", "cell": "four atoms", "unstrained_a_by_Vegards_law_A": 5.65, "mean_strain_in_plane_percent": 0.0, "strain_along_growth_axis_percent": 0.0, "mean_tensile_stress_in_plane_GPa": -0.0, "mean_bond_lengths_A": {"Ge–Ge": 2.447}, "band_gap_eV": {"HSE06": 0.812, "HSE06 with spin–orbit coupling": 0.716}, "HSE06_valleys_above_conduction_edge_eV": {"L": [-0.0, -0.0, 0.0, 0.0], "Γ": [0.09], "Δ": [0.24, 0.24, 0.24], "X": [0.44, 0.44, 0.44]}, "r2SCAN_splitting_of_top_two_valence_bands_eV": 0.0, "structure_before_relaxing": {"cell_A": [[3.995, 0.0, 0.0], [0.0, 3.995, 0.0], [0.0, 0.0, 5.65]], "symbols": ["Ge", "Ge", "Ge", "Ge"], "positions_A": [[0.0, 0.0, 0.706], [1.998, 0.0, 2.119], [1.998, 1.998, 3.531], [0.0, 1.998, 4.944]]}, "structure_after_relaxing": {"cell_A": [[3.995, 0.0, 0.0], [0.0, 3.995, 0.0], [0.0, 0.0, 5.65]], "symbols": ["Ge", "Ge", "Ge", "Ge"], "positions_A": [[0.0, 0.0, 0.706], [1.998, 0.0, 2.119], [1.998, 1.998, 3.531], [0.0, 1.998, 4.944]]}}, "superlattice_before_relaxing": {"cell_A": [[7.99, 0.0, 0.0], [0.0, 7.99, 0.0], [0.0, 0.0, 32.974]], "symbols": ["Si", "Si", "Si", "Si", "Si", "Si", "Si", "Si", "Si", "Si", "Ge", "Si", "Si", "Si", "Ge", "Si", "Si", "Si", "Si", "Si", "Si", "Si", "Si", "Ge", "Ge", "Si", "Si", "Si", "Ge", "Ge", "Ge", "Si", "Si", "Si", "Si", "Si", "Si", "Si", "Ge", "Si", "Si", "Si", "Si", "Si", "Ge", "Si", "Si", "Si", "Ge", "Ge", "Ge", "Ge", "Ge", "Ge", "Ge", "Ge", "Ge", "Ge", "Ge", "Ge", "Ge", "Ge", "Ge", "Ge", "Ge", "Ge", "Ge", "Ge", "Ge", "Ge", "Ge", "Ge", "Ge", "Ge", "Ge", "Ge", "Ge", "Ge", "Ge", "Ge", "Ge", "Ge", "Ge", "Ge", "Ge", "Ge", "Ge", "Ge", "Ge", "Ge", "Ge", "Ge", "Ge", "Ge", "Ge", "Ge"], "positions_A": [[0.001, 0.008, 0.679], [1.99, 0.024, 1.988], [1.992, 1.987, 3.33], [0.004, 1.99, 4.661], [7.988, 0.008, 5.997], [1.989, 0.023, 7.312], [1.964, 1.99, 8.657], [7.99, 1.988, 10.02], [7.987, 3.985, 0.676], [1.97, 3.971, 2.013], [1.987, 6.004, 3.34], [7.97, 6.0, 4.695], [0.021, 3.989, 5.979], [1.968, 3.974, 7.338], [1.989, 6.001, 8.68], [0.004, 6.0, 10.067], [3.994, 7.976, 0.697], [6.0, 7.99, 2.01], [6.0, 1.991, 3.337], [3.993, 1.97, 4.636], [3.998, 0.012, 6.001], [6.002, 0.027, 7.319], [6.025, 1.965, 8.679], [3.995, 1.968, 9.992], [3.999, 4.011, 0.694], [6.021, 3.995, 2.035], [6.003, 5.999, 3.347], [4.016, 6.02, 4.67], [3.972, 3.984, 5.983], [6.022, 3.969, 7.346], [6.0, 6.027, 8.703], [3.99, 6.021, 10.041], [0.001, 0.008, 11.362], [1.99, 0.024, 12.67], [1.992, 1.987, 14.012], [0.004, 1.99, 15.343], [7.987, 3.985, 11.358], [1.97, 3.971, 12.695], [1.987, 6.004, 14.022], [7.97, 6.0, 15.377], [3.994, 7.976, 11.38], [6.0, 7.99, 12.692], [6.0, 1.991, 14.019], [3.993, 1.97, 15.318], [3.999, 4.011, 11.376], [6.021, 3.995, 12.717], [6.003, 5.999, 14.03], [4.016, 6.02, 15.353], [7.99, 7.99, 16.73], [1.998, 7.99, 18.143], [1.998, 1.998, 19.555], [7.99, 1.998, 20.968], [7.99, 7.99, 22.38], [1.998, 7.99, 23.793], [1.998, 1.998, 25.205], [7.99, 1.998, 26.618], [7.99, 7.99, 28.03], [1.998, 7.99, 29.443], [1.998, 1.998, 30.855], [7.99, 1.998, 32.268], [7.99, 3.995, 16.73], [1.998, 3.995, 18.143], [1.998, 5.993, 19.555], [7.99, 5.993, 20.968], [7.99, 3.995, 22.38], [1.998, 3.995, 23.793], [1.998, 5.993, 25.205], [7.99, 5.993, 26.618], [7.99, 3.995, 28.03], [1.998, 3.995, 29.443], [1.998, 5.993, 30.855], [7.99, 5.993, 32.268], [3.995, 7.99, 16.73], [5.993, 7.99, 18.143], [5.993, 1.998, 19.555], [3.995, 1.998, 20.968], [3.995, 7.99, 22.38], [5.993, 7.99, 23.793], [5.993, 1.998, 25.205], [3.995, 1.998, 26.618], [3.995, 7.99, 28.03], [5.993, 7.99, 29.443], [5.993, 1.998, 30.855], [3.995, 1.998, 32.268], [3.995, 3.995, 16.73], [5.993, 3.995, 18.143], [5.993, 5.993, 19.555], [3.995, 5.993, 20.968], [3.995, 3.995, 22.38], [5.993, 3.995, 23.793], [5.993, 5.993, 25.205], [3.995, 5.993, 26.618], [3.995, 3.995, 28.03], [5.993, 3.995, 29.443], [5.993, 5.993, 30.855], [3.995, 5.993, 32.268]]}, "superlattice_after_relaxing": {"cell_A": [[7.99, 0.0, 0.0], [0.0, 7.99, 0.0], [0.0, 0.0, 32.974]], "symbols": ["Si", "Si", "Si", "Si", "Si", "Si", "Si", "Si", "Si", "Si", "Ge", "Si", "Si", "Si", "Ge", "Si", "Si", "Si", "Si", "Si", "Si", "Si", "Si", "Ge", "Ge", "Si", "Si", "Si", "Ge", "Ge", "Ge", "Si", "Si", "Si", "Si", "Si", "Si", "Si", "Ge", "Si", "Si", "Si", "Si", "Si", "Ge", "Si", "Si", "Si", "Ge", "Ge", "Ge", "Ge", "Ge", "Ge", "Ge", "Ge", "Ge", "Ge", "Ge", "Ge", "Ge", "Ge", "Ge", "Ge", "Ge", "Ge", "Ge", "Ge", "Ge", "Ge", "Ge", "Ge", "Ge", "Ge", "Ge", "Ge", "Ge", "Ge", "Ge", "Ge", "Ge", "Ge", "Ge", "Ge", "Ge", "Ge", "Ge", "Ge", "Ge", "Ge", "Ge", "Ge", "Ge", "Ge", "Ge", "Ge"], "positions_A": [[-0.006, 0.003, 0.685], [1.993, 0.025, 1.978], [1.99, 1.984, 3.33], [0.005, 1.989, 4.664], [7.988, 0.007, 5.999], [1.988, 0.023, 7.313], [1.962, 1.989, 8.656], [7.991, 1.985, 10.02], [7.986, 3.992, 0.702], [1.974, 3.972, 2.02], [1.992, 6.008, 3.34], [7.97, 6.002, 4.693], [0.022, 3.99, 5.978], [1.966, 3.974, 7.34], [1.988, 6.002, 8.681], [0.005, 6.003, 10.072], [4.002, 7.995, 0.691], [5.999, 7.99, 2.013], [6.001, 1.99, 3.342], [3.992, 1.968, 4.637], [3.998, 0.013, 6.005], [6.002, 0.027, 7.32], [6.026, 1.963, 8.68], [3.993, 1.966, 9.99], [4.001, 3.992, 0.698], [6.018, 3.997, 2.045], [5.999, 6.001, 3.353], [4.016, 6.023, 4.676], [3.971, 3.983, 5.985], [6.024, 3.969, 7.348], [6.001, 6.03, 8.708], [3.989, 6.022, 10.043], [0.003, 0.01, 11.371], [1.994, 0.025, 12.684], [1.993, 1.996, 14.022], [-0.002, 1.992, 15.336], [7.987, 3.983, 11.353], [1.968, 3.968, 12.69], [1.987, 5.993, 14.024], [7.962, 5.997, 15.364], [3.991, 7.976, 11.381], [5.995, 7.991, 12.692], [5.996, 1.994, 14.018], [3.997, 2.0, 15.327], [3.998, 4.009, 11.373], [6.023, 3.992, 12.709], [6.002, 5.995, 14.019], [4.022, 5.99, 15.344], [7.984, 7.996, 16.712], [2.001, 7.99, 18.119], [2.0, 1.998, 19.535], [7.993, 1.997, 20.956], [7.992, 7.989, 22.372], [1.998, 7.99, 23.79], [1.998, 1.998, 25.206], [7.991, 2.0, 26.621], [7.992, 7.99, 28.031], [1.991, 7.991, 29.455], [1.992, 1.994, 30.877], [7.982, 2.001, 32.301], [7.984, 3.989, 16.702], [1.999, 3.995, 18.116], [1.999, 5.992, 19.535], [7.991, 5.993, 20.952], [7.992, 3.996, 22.371], [1.998, 3.996, 23.789], [1.999, 5.992, 25.206], [7.992, 5.991, 26.62], [7.992, 3.996, 28.042], [1.998, 3.995, 29.463], [1.992, 5.996, 30.876], [7.99, 5.99, 32.308], [4.001, 7.993, 16.694], [5.989, 7.997, 18.13], [5.99, 1.998, 19.549], [3.992, 1.998, 20.96], [3.994, 7.989, 22.373], [5.993, 7.99, 23.789], [5.992, 1.998, 25.206], [3.995, 1.998, 26.625], [3.995, 7.99, 28.043], [6.0, 7.988, 29.45], [5.999, 1.995, 30.862], [4.004, 1.971, 32.276], [4.001, 3.991, 16.698], [5.991, 3.988, 18.129], [5.991, 5.992, 19.537], [3.995, 5.992, 20.955], [3.994, 3.996, 22.373], [5.993, 3.995, 23.788], [5.992, 5.992, 25.206], [3.995, 5.993, 26.624], [3.994, 3.996, 28.042], [5.993, 3.998, 29.457], [5.999, 5.996, 30.874], [3.997, 6.02, 32.283]]}, "run_times": ["r²SCAN+rVV10 relaxation of a strained layer in VASP, 2 runs (4 to 32 atoms): 76 to 1,045 s each on 16 vCPUs (AMD EPYC, Intel Xeon).", "r²SCAN and HSE06 levels of a strained layer in VASP, 2 runs (4 to 32 atoms): 237 to 978 s each on 16 vCPUs (AMD EPYC, Intel Xeon).", "r²SCAN levels of a strained layer, without and with spin–orbit coupling, in VASP, 2 runs (4 to 32 atoms): 44 to 483 s each on 16 vCPUs (AMD EPYC).", "r²SCAN relaxation of the superlattice in VASP (96 atoms): 868 s on 60 vCPUs (Intel Xeon)."]}